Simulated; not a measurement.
{"property": "segregation of a dopant, solute or vacancy to a planar fault", "host": "Ru", "host_structure": "hcp", "fault": "I2 stacking fault on (0 0 0 1)", "guest": "W on a site of Ru", "series": ["Guests on sites of Ru at the I2 stacking fault on (0 0 0 1) in hcp Ru"], "definition": "A segregation energy is that of the cell with the guest at a site, less that with it at the reference, 11.8 Å from the fault's middle. A negative one means that the fault binds the guest.", "method": "r²SCAN, with plane waves and PAW, in a fixed periodic cell of 144 sites, in which the faults lie 26 Å apart and the guest 9.4 Å from its images. The learned potential PET-MAD, which knows no charge, relaxed 15 starts, with the guest or its neighbours pushed off each site. r²SCAN relaxed every atom, from each ideal site, keeping each start's symmetry. The plane waves faded out smoothly about a cutoff of 450 eV, with Gaussian smearing of 0.2 eV, and energies are taken to zero width. It was relaxed on 4×4×1 k-points, and its energy is on 7×7×2. The DFT code's search for lower electronic states ran on each final structure, on the coarser mesh, and included magnetic ones. PBEsol and RPBE repeated the main sites as single points on r²SCAN's structures, at 360 and 360 eV. The structures were scaled by 0.996 for PBEsol and 1.011 for RPBE, which brings the pure host to that functional's own volume. There is no spin–orbit coupling, and no vibration or temperature. Neighbours are listed out to 3.22 Å, or to 1.22 times the nearest one's distance if that is more.", "known_errors": "No segregation energy has been checked directly. The changes that they imply in an intrinsic fault's energy missed their check against four measured alloys of Cu and Ag, with 5 to 10% of solute: all fell, as measured, but the median error was 75% (8 mJ/m²), and the three of Cu fell too far. Wider or longer cells, or denser k-meshes, moved the energies of ten substitutional solutes in nonmagnetic elemental metals by 0.005 eV (5%) on average, and at most by 0.02. Larger cells weren't tried in compounds. A search with three times the starts and no symmetry changed one of 13 cases drawn at random, none of them an interstitial, by over 0.01 eV. That was Ni in TiN, by 0.06, which can leave its site in several directions. A metal's expansion is an estimate, corrected by the finer mesh's stress and a guessed stiffness, and can differ by 0.05 Å from its relaxed structure's.", "segregation_energy_on_the_site_nearest_the_fault's_middle_eV": {"r2SCAN": -0.086, "PBEsol": -0.087, "RPBE": -0.072}, "agreement": "The methods agree on the sign. They span 0.015, or 18% of their mean size.", "sites": [{"height_ang": -1.11, "segregation_energy_eV": {"r2SCAN": -0.086, "PBEsol": -0.087, "RPBE": -0.072}, "r2SCAN": {"without_the_guest": {"stacking": "cubic", "neighbours_ang": "3 Ru at 2.643, 6 Ru at 2.704, 3 Ru at 2.720", "bader_charge_e": -0.01}, "neighbours_ang": "1 Ru at 2.660, 2 Ru at 2.670, 8 Ru at 2.717, 1 Ru at 2.731", "move_off_the_site_ang": 0.02, "bader_charge_e": 0.87, "segregation_on_the_coarser_mesh_eV": -0.076}}, {"height_ang": -3.25, "segregation_energy_eV": {"r2SCAN": -0.035, "PBEsol": -0.03, "RPBE": -0.033}, "r2SCAN": {"without_the_guest": {"stacking": "hexagonal", "neighbours_ang": "3 Ru at 2.627, 3 Ru at 2.643, 6 Ru at 2.704", "bader_charge_e": 0.01}, "neighbours_ang": "4 Ru at 2.648, 2 Ru at 2.658, 6 Ru at 2.713", "move_off_the_site_ang": 0.01, "bader_charge_e": 0.92, "segregation_on_the_coarser_mesh_eV": -0.04}}, {"height_ang": -5.36, "segregation_energy_eV": {"r2SCAN": -0.022}, "r2SCAN": {"without_the_guest": {"stacking": "hexagonal", "neighbours_ang": "3 Ru at 2.627, 3 Ru at 2.648, 6 Ru at 2.704", "bader_charge_e": 0.0}, "neighbours_ang": "3 Ru at 2.636, 3 Ru at 2.666, 6 Ru at 2.714", "move_off_the_site_ang": 0.0, "bader_charge_e": 0.91, "segregation_on_the_coarser_mesh_eV": -0.021}}, {"height_ang": -9.63, "segregation_energy_eV": {"r2SCAN": 0.014}, "r2SCAN": {"without_the_guest": {"stacking": "hexagonal", "neighbours_ang": "6 Ru at 2.643, 6 Ru at 2.704", "bader_charge_e": 0.0}, "neighbours_ang": "6 Ru at 2.654, 6 Ru at 2.715", "move_off_the_site_ang": 0.0, "bader_charge_e": 0.91, "segregation_on_the_coarser_mesh_eV": 0.015}}, {"height_ang": -11.76, "role": "the reference", "stands_at_eV": 0.0, "r2SCAN": {"without_the_guest": {"stacking": "hexagonal", "neighbours_ang": "6 Ru at 2.641, 6 Ru at 2.704", "bader_charge_e": 0.0}, "neighbours_ang": "4 Ru at 2.652, 2 Ru at 2.657, 6 Ru at 2.714", "move_off_the_site_ang": 0.0, "bader_charge_e": 0.91}}], "change_in_the_fault's_energy_for_each_percent_of_those_sites_mJ_per_m2": {"about": "It's an estimate for dilute guests spread at random, with no segregation. One part sums the energies on the 6 atomic planes of Ru nearest the fault, and is uncertain by about 2.1, from the reference alone. The other is from the fault's own stress, as each per cent changes the lattice by +0.058%, taken as alike along all axes.", "r2SCAN": -5.2, "its_parts": {"from_the_sites": -7.2, "from_the_lattice": 2.0}}, "relaxation_volume_at_the_reference_from_the_cell's_pressure_r2SCAN_ang3": 2.4, "clean_fault_r2SCAN": {"energy_mJ_per_m2": 661, "expansion_along_the_normal_ang": 0.08, "volume_for_each_site_ang3": 13.54}, "perfect_crystal_r2SCAN": {"space_group": "P6_3/mmc (194)", "unstrained_cell_to_which_the_indices_refer": {"a_ang": 2.704, "b_ang": 2.704, "c_ang": 4.263, "alpha": 90.0, "beta": 90.0, "gamma": 120.0}, "bulk_modulus_at_fixed_shape_and_sites_GPa": 338}, "structures_r2SCAN": {"about": "The atoms are those nearest the guest, in Å from it, with z along the fault's normal.", "cell_ang": [[8.113, -4.684, 0.0], [0.0, 9.368, 0.0], [-1.352, -0.781, 25.654]], "at_a_height_of_-1.11_ang": ["W 0.000 0.000 0.000", "Ru -1.343 -0.775 -2.161", "Ru 0.012 1.571 -2.159", "Ru 1.367 -0.775 -2.159", "Ru 0.022 -1.562 2.221", "Ru -1.342 0.800 2.221", "Ru -1.357 -2.353 -0.017", "Ru -2.717 0.001 -0.017", "Ru 1.361 -2.353 -0.018", "Ru -1.357 2.355 -0.018", "Ru 1.360 2.355 -0.017", "Ru 2.719 0.000 -0.017", "Ru 1.379 0.796 2.219", "Ru 0.012 -3.112 -2.150", "Ru -2.689 1.567 -2.150", "Ru 2.714 1.567 -2.151", "Ru -2.682 -1.548 2.214", "Ru 2.720 -1.548 2.212", "Ru 0.019 3.129 2.212", "Ru 0.011 0.006 -4.263", "Ru -1.344 -0.776 4.351", "Ru 0.009 1.567 4.352", "Ru 1.362 -0.776 4.352", "Ru -1.340 3.911 -2.158", "Ru 2.717 -3.116 -2.158", "Ru -1.323 -3.888 2.214", "Ru -4.029 0.798 2.214", "Ru 4.069 -0.773 -2.157", "Ru 1.365 3.910 -2.157", "Ru 1.363 -3.889 2.212"], "at_the_reference": ["W 0.000 0.000 0.000", "Ru 1.359 0.785 2.136", "Ru -0.001 -1.571 2.136", "Ru -1.361 0.785 2.136", "Ru 1.354 0.782 -2.143", "Ru -0.004 -1.573 -2.142", "Ru -1.364 0.783 -2.142", "Ru 1.349 2.355 -0.003", "Ru 2.714 -0.010 -0.003", "Ru -1.365 -2.346 -0.004", "Ru 1.365 -2.346 -0.003", "Ru -2.714 -0.009 -0.004", "Ru -1.349 2.355 -0.003", "Ru 2.704 -1.563 2.129", "Ru -0.002 3.123 2.129", "Ru -2.706 -1.563 2.129", "Ru 2.700 -1.565 -2.135", "Ru -0.005 3.120 -2.135", "Ru -2.710 -1.564 -2.135", "Ru 0.001 0.001 4.252", "Ru -0.004 -0.003 -4.254", "Ru 2.700 3.118 -2.136", "Ru 4.051 0.779 -2.136", "Ru 1.349 -3.904 2.130", "Ru -2.706 3.120 2.130", "Ru -1.352 -3.904 2.129", "Ru -4.057 0.781 2.129", "Ru 1.346 -3.906 -2.136", "Ru -2.710 3.118 -2.136", "Ru 4.056 2.342 -0.004"]}, "run_times": ["r²SCAN relaxation of the perfect crystal, in the DFT code (2 atoms): 19 s on 8 vCPUs (AMD EPYC).", "r²SCAN relaxation of a fault, with single points of it and of the perfect crystal, in the DFT code (12 atoms): 246 s on 16 vCPUs (AMD EPYC).", "a search of a guest's sites and forms on the learned potential PET-MAD (144 atoms): 46 s on 16 vCPUs (Intel Xeon).", "r²SCAN runs of the wide cell without a guest, in the DFT code, 2 runs (144 atoms): 138 to 395 s each on 16 vCPUs (AMD EPYC).", "r²SCAN relaxation and single point of a guest at one site, in the DFT code, 5 runs (144 atoms): 1,944 to 2,539 s each on 16 vCPUs (AMD EPYC).", "PBEsol search for the perfect crystal's volume, in the DFT code (2 atoms): 7 s on 8 vCPUs (AMD EPYC).", "PBEsol single points on r²SCAN's structures, in the DFT code, 3 runs (144 atoms): 689 to 733 s each on 16 vCPUs (AMD EPYC).", "RPBE search for the perfect crystal's volume, in the DFT code (2 atoms): 9 s on 8 vCPUs (AMD EPYC).", "RPBE single points on r²SCAN's structures, in the DFT code, 3 runs (144 atoms): 708 to 869 s each on 16 vCPUs (AMD EPYC)."]}